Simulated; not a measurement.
{"formula": "Y3Ga9Al2", "space_group": "Immm", "property": "electric field gradients and quadrupole couplings", "method": {"name": "r²SCAN", "program": "dft", "known_error": "In our tests on 74 crystals, 83 quadrupole couplings of various elements lay typically 10% from the measured ones, and within 25% four times in five, though small ones can be far off."}, "notes": ["The gradients are for atoms at rest. Vzz is the tensor's principal value of largest size. A coupling is the size of eQVzz/h, for the isotope's tabulated quadrupole moment Q (Stone, IAEA, INDC(NDS)-0833, 2021). A site's number counts its element's sites in the structure's order."], "values": {"sites": {"Y1": {"Vzz_1e21_V_per_m2": 1.37, "asymmetry": 0.58}, "Y2": {"Vzz_1e21_V_per_m2": 1.52, "asymmetry": 0.25}, "Ga1": {"Vzz_1e21_V_per_m2": 6.4, "asymmetry": 0.17, "isotope": "69Ga", "quadrupole_coupling_size_MHz": 26.5, "highest_NQR_line_MHz": 13.3}, "Ga2": {"Vzz_1e21_V_per_m2": 4.08, "asymmetry": 0.14, "isotope": "69Ga", "quadrupole_coupling_size_MHz": 16.9, "highest_NQR_line_MHz": 8.46}, "Ga3": {"Vzz_1e21_V_per_m2": 2.03, "asymmetry": 0.19, "isotope": "69Ga", "quadrupole_coupling_size_MHz": 8.39, "highest_NQR_line_MHz": 4.22}, "Al": {"Vzz_1e21_V_per_m2": -1.22, "asymmetry": 0.52, "Vzz_axis": "along b", "isotope": "27Al", "quadrupole_coupling_size_MHz": 4.34, "highest_NQR_line_MHz": 1.24}}}, "structure": {"cell": {"a": 4.158, "b": 9.796, "c": 12.888}, "sites": [["Y", "2a", 0, 0, 0], ["Y", "4i", 0, 0, 0.3206], ["Ga", "2d", 0.5, 0, 0.5], ["Ga", "8l", 0, 0.2743, 0.1387], ["Ga", "8l", 0, 0.3726, 0.3325], ["Al", "4h", 0, 0.2209, 0.5]], "relaxed_in": "r²SCAN", "starting_structure": "a calculated one from the Alexandria database"}, "ground_state": {"method": "r²SCAN", "program": "dft", "energy_above_hull_meV_per_atom": 31, "magnetic_order": "none"}, "notes_on_the_results": {"notes": ["By Löwdin's projections, Al's p orbital along the axis of Vzz holds 0.77 electrons, and the two across it 0.64 each on average. These counts move charge from anions to cations, so they compare only between sites with like neighbours, and to about 0.03 electron. In our tests an imbalance of under 0.2 electron followed the gradient poorly.", "At Y1, Y2, Ga1, Ga2 and Ga3, a coarser mesh of k-points may change the gradient by up to a quarter, or by 0.04 × 10²¹ V/m² where it is small."]}, "run_times": {"this_property": ["r²SCAN single point with electric field gradients, 2 runs (14 atoms): 10 s (375 k-points) and 15 s (675 k-points) on 16 vCPUs (AMD EPYC).", "r²SCAN single point (14 atoms, 375 k-points): 18 s on 16 vCPUs (AMD EPYC).", "Together these used 11 vCPU-minutes."]}}